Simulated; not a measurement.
{"material": "amorphous SiO₂/largely crystalline HfO₂ with an oxide layer of 50% Ce and 50% Gd, at 10.9×10¹⁴ cations/cm²", "family": "thinner and thicker dipole layers between amorphous silica and largely crystalline hafnia", "design": {"dopant": "Ce", "codopant": "Gd", "share": 50, "cations": 12}, "added_cations_1e14_per_cm2": {"Ce": 5.44, "Gd": 5.44}, "method": "Learned potentials made this structure. NEP89 quenched the two films, and PET-MAD relaxed them, and then, with every mass set to 25 u, melted the middle of the stack at 5000 K, held it at 3200 K for 4.5 ps, cooled it to 1400 K in 9 ps and then to 100 K, and relaxed it. r²SCAN in VASP at 420 eV (PAW, Γ point, dipole correction) then relaxed it for up to 12 steps, towards 0.12 eV/Å. Atoms tagged 0 stayed where the potentials put them, and those tagged 2 moved as one body. A threshold shift is the vacuum step of a blank, which is the same stack with a layer of HfO₂, less this stack's. The learned potential is poor for open 4f shells, so it melted Y in place of Gd, and only the DFT relaxation tells the two apart. There Gd is trivalent, with its 4f electrons held in the core, so their levels are left out of the gap. Our DFT code has no PAW file of Eu, Gd or Yb with 4f in the core, so VASP calculated these cells. The undoped ones are our DFT code's. The blank's layer has as many cations as this one. What HSE06 adds to the blank is taken from a blank with eight. No cell was tested for whether bonds still join the silica to the hafnia.", "check_against_measurements": "At this dose the method failed its check. With La, Al and Y, mean shifts from the blank were 0.37 V off, where predicting no shift gives 0.29, though the three came out in the measured order. From the stack with no layer, which wasn't the check's zero, they were 0.20 V off. The measured values were interpolated or scaled from other doses, and the other elements and quantities are unchecked at this one. No measured shift was compared for Ce. Measured with Gd alone, in other stacks: about −0.35 V from a cap of unknown dose, though +0.11 V without the gate's silicon overlayer (Caraveo-Frescas et al., Applied Physics Letters, 2012).", "limits": "There is no silicon channel, gate metal or fixed charge, and the layer was put at the interface by hand. The potentials have no explicit long-range electrostatics. PET-MAD's energies favour large dipoles more than r²SCAN's do, so it probably exaggerates differences between layers. The slab's free faces can set its gap. The melt's height is fixed by an assumed volume for each oxide, which the added thickness mostly repeats.", "note": "This is one small glass. Its step scatters from glass to glass by 0.6 to 1.2 V, depending on the layer, so only the mean of many is a prediction. A state's shares are of its weight inside VASP's PAW spheres, and another division would give other shares.", "zero_of_the_shifts": "The blank only adds HfO₂ to HfO₂, which should shift nothing, yet its vacuum step lies 0.41 ± 0.05 V from that of the stack with no layer, for an unknown cause. So the zero of these shifts is unsure by about that much, and those from the blank were mostly more negative than the measured ones.", "threshold_shift_of_all_cells_V": {"mean": -0.702, "standard_error": 0.07, "cells": 125, "mean_from_the_stack_with_no_layer": -0.285}, "r2SCAN": {"vacuum_step_hafnia_less_silica_eV": -0.787, "slab_gap_eV": 0.704, "highest_filled_state_shares": {"Si": 0.0, "O": 0.92, "Hf": 0.08, "Ce": 0.0, "Gd": 0.0}, "lowest_empty_state_shares": {"Si": 0.0, "O": 0.02, "Hf": 0.0, "Ce": 0.98, "Gd": 0.0}, "threshold_shift_V": 0.145, "largest_force_left_eV_per_angstrom": 0.141, "dopants": {"Ce": {"effective_coordination_number": 5.07, "oxygen_bond_angstrom": 2.235, "share_of_its_oxygens_on_Si": 0.52, "share_of_its_oxygens_on_Hf": 0.37}, "Gd": {"effective_coordination_number": 6.22, "oxygen_bond_angstrom": 2.345, "share_of_its_oxygens_on_Si": 0.39, "share_of_its_oxygens_on_Hf": 0.55}}, "Si_O_Si_bridges": 37, "oxygens_on_one_Si": 22, "O_O_bonds": 0}, "structure_from_the_learned_potentials": {"cell_angstrom": [10.5, 10.5, 31.0], "elements": "Si Si O O Si O Si O Si Si O O O O O O Si O O Si O O Si O O O O O Si O O O O Si O O Si Si O O Si O Si Si O O Si Si O O O O O O Si O O O O O O O Si O O Si O Si Si O O Si O O O O O O Hf O Hf O O O Hf O O O O O O O Hf O O Hf O O O Hf O Hf Hf Hf Hf O Hf O Hf Hf O Hf O O O O O Hf O O Hf Hf O O Hf Hf O O O O O O O O O Hf Hf O O O Hf O Hf Hf Ce Gd Ce O O O O O O O Gd O Ce Gd Ce Gd O O O O O O O O Ce O Gd O O Ce O O Gd", "tags": "010100001110000111011110010011111110011000011100010101100011100111101110222111122111211111221222111121221221211221212112212121111211122211211112111111111111111111111111111111111", "positions_angstrom": [[4.026, 0.804, 6.1], [5.257, 3.376, 16.964], [7.85, 9.579, 5.254], [8.431, 6.389, 10.152], [6.425, 9.243, 6.012], [7.815, 1.216, 8.468], [9.622, 6.257, 5.929], [5.628, 2.714, 8.747], [4.456, 6.369, 13.67], [3.06, 1.974, 10.711], [2.571, 5.581, 10.863], [0.784, 2.546, 5.409], [5.471, 4.987, 5.46], [0.204, 5.222, 5.229], [9.85, 6.064, 7.548], [6.174, 7.763, 9.861], [7.068, 2.316, 9.45], [1.583, 9.804, 9.21], [6.724, 6.075, 7.521], [5.733, 6.555, 8.894], [10.398, 4.614, 9.779], [2.227, 2.442, 12.026], [8.873, 4.823, 10.384], [9.876, 7.841, 5.582], [8.093, 5.905, 5.42], [7.482, 1.092, 13.51], [2.8, 4.302, 5.348], [1.184, 4.244, 7.422], [1.158, 1.658, 17.385], [6.891, 1.614, 10.891], [1.511, 6.481, 8.713], [2.086, 1.852, 9.391], [5.413, 4.938, 16.522], [4.681, 3.946, 9.073], [5.568, 5.152, 9.681], [3.598, 0.368, 7.634], [8.024, 10.09, 8.378], [2.693, 6.737, 9.756], [8.22, 7.41, 15.076], [4.524, 2.376, 5.944], [1.084, 0.961, 5.712], [5.212, 10.276, 5.628], [9.383, 9.387, 5.824], [8.705, 7.974, 10.677], [4.301, 6.994, 15.21], [3.819, 3.358, 10.277], [1.238, 4.073, 5.81], [2.177, 0.593, 8.422], [4.113, 4.438, 7.601], [7.964, 3.676, 9.67], [6.049, 7.687, 5.613], [4.063, 7.005, 8.885], [2.629, 0.649, 5.232], [8.25, 9.308, 9.791], [4.802, 6.426, 16.684], [6.734, 9.429, 7.614], [9.28, 9.691, 7.429], [1.032, 0.646, 7.3], [9.168, 4.608, 11.957], [3.853, 0.529, 10.753], [10.352, 8.09, 10.574], [10.432, 10.447, 5.131], [4.257, 4.004, 6.044], [4.25, 7.673, 12.695], [1.404, 1.925, 19.012], [1.111, 9.126, 10.593], [0.945, 10.165, 11.793], [0.467, 5.274, 8.442], [6.314, 1.177, 12.358], [7.454, 8.774, 18.848], [2.44, 8.098, 10.683], [6.55, 6.152, 5.927], [5.502, 9.92, 25.057], [7.967, 8.501, 23.715], [2.952, 10.044, 25.17], [2.416, 0.735, 14.345], [9.487, 8.429, 17.218], [0.163, 1.392, 23.104], [10.309, 7.84, 15.393], [10.475, 10.072, 25.213], [9.803, 1.497, 24.86], [5.224, 7.115, 20.36], [0.221, 8.335, 23.142], [4.033, 9.287, 17.627], [9.57, 4.835, 24.728], [10.139, 1.162, 17.183], [8.903, 8.727, 21.116], [1.437, 3.055, 16.634], [3.647, 1.721, 20.386], [0.188, 5.05, 22.989], [3.063, 6.701, 25.098], [7.991, 4.649, 23.544], [2.933, 3.459, 19.604], [0.567, 3.16, 25.007], [8.436, 6.527, 25.188], [6.723, 10.105, 23.487], [7.658, 0.082, 16.578], [9.703, 2.083, 14.779], [5.43, 5.159, 23.001], [0.28, 8.47, 20.774], [5.531, 1.445, 23.252], [3.62, 7.963, 21.098], [4.206, 8.384, 24.609], [1.896, 3.156, 23.481], [6.986, 8.392, 20.772], [2.719, 8.41, 23.194], [1.608, 10.107, 23.564], [5.741, 0.47, 18.82], [4.258, 1.197, 24.861], [5.519, 1.168, 20.591], [10.231, 6.738, 19.596], [9.628, 8.176, 24.765], [0.376, 6.587, 25.069], [5.366, 8.348, 22.861], [2.797, 4.949, 23.254], [6.78, 10.288, 21.499], [5.784, 1.888, 25.869], [5.897, 5.137, 20.925], [8.229, 4.28, 14.938], [8.654, 3.107, 25.569], [6.932, 6.476, 23.671], [7.978, 3.282, 19.115], [8.042, 1.017, 24.14], [1.521, 3.33, 21.366], [4.326, 5.084, 24.763], [9.036, 10.267, 18.109], [9.001, 4.295, 17.663], [7.305, 6.592, 21.693], [2.24, 8.179, 19.498], [3.482, 3.161, 24.932], [1.41, 10.082, 21.519], [4.246, 9.708, 20.73], [6.41, 3.063, 20.564], [5.555, 6.913, 25.045], [2.736, 1.292, 23.34], [1.69, 6.611, 23.5], [5.977, 9.46, 17.374], [9.506, 3.662, 20.468], [6.014, 4.44, 25.549], [8.616, 1.329, 19.468], [1.631, 6.824, 18.019], [1.636, 6.802, 21.47], [0.385, 5.048, 20.8], [6.844, 2.954, 24.63], [0.487, 0.923, 13.555], [2.796, 10.401, 19.131], [8.429, 6.51, 17.903], [2.226, 0.506, 17.052], [3.38, 5.13, 13.544], [0.16, 9.953, 19.352], [6.715, 2.879, 17.516], [1.576, 4.978, 19.15], [5.136, 2.539, 15.577], [0.066, 6.134, 16.81], [7.513, 2.113, 15.455], [1.212, 3.569, 13.968], [10.312, 4.111, 15.715], [0.016, 1.491, 20.724], [1.317, 4.882, 12.422], [3.52, 2.736, 14.026], [8.18, 8.013, 12.219], [1.643, 8.098, 16.272], [5.545, 9.604, 15.385], [3.464, 6.316, 17.586], [9.927, 9.538, 14.393], [7.224, 5.275, 19.316], [4.042, 4.736, 20.558], [10.452, 6.149, 14.067], [8.085, 5.889, 13.516], [6.04, 7.336, 17.225], [7.458, 9.367, 14.125], [6.024, 10.041, 12.322], [5.102, 2.104, 12.783], [4.708, 8.977, 11.025], [4.056, 3.19, 17.997], [5.968, 5.824, 13.453], [3.267, 9.53, 15.634]]}, "structure_after_r2SCAN": {"cell_angstrom": [10.5, 10.5, 31.0], "elements": "Si Si O O Si O Si O Si Si O O O O O O Si O O Si O O Si O O O O O Si O O O O Si O O Si Si O O Si O Si Si O O Si Si O O O O O O Si O O O O O O O Si O O Si O Si Si O O Si O O O O O O Hf O Hf O O O Hf O O O O O O O Hf O O Hf O O O Hf O Hf Hf Hf Hf O Hf O Hf Hf O Hf O O O O O Hf O O Hf Hf O O Hf Hf O O O O O O O O O Hf Hf O O O Hf O Hf Hf Ce Gd Ce O O O O O O O Gd O Ce Gd Ce Gd O O O O O O O O Ce O Gd O O Ce O O Gd", "tags": "010100001110000111011110010011111110011000011100010101100011100111101110222111122111211111221222111121221221211221212112212121111211122211211112111111111111111111111111111111111", "positions_angstrom": [[4.026, 0.804, 6.1], [5.794, 3.58, 16.87], [7.85, 9.579, 5.254], [8.493, 6.392, 10.162], [6.425, 9.243, 6.012], [7.815, 1.216, 8.468], [9.622, 6.257, 5.929], [5.628, 2.714, 8.747], [4.751, 6.493, 13.644], [3.133, 1.942, 10.717], [2.89, 5.61, 10.715], [0.784, 2.546, 5.409], [5.471, 4.987, 5.46], [0.204, 5.222, 5.229], [9.85, 6.064, 7.548], [6.226, 7.727, 9.882], [7.092, 2.35, 9.412], [1.65, 9.743, 9.136], [6.724, 6.075, 7.521], [5.772, 6.558, 8.863], [10.446, 4.635, 9.804], [2.354, 2.372, 12.06], [8.903, 4.81, 10.382], [9.876, 7.841, 5.582], [8.093, 5.905, 5.42], [7.768, 1.143, 13.362], [2.8, 4.302, 5.348], [1.184, 4.244, 7.422], [1.895, 1.804, 17.147], [6.958, 1.662, 10.856], [1.552, 6.464, 8.689], [2.092, 1.805, 9.449], [5.997, 5.148, 16.475], [4.689, 3.954, 9.071], [5.563, 5.171, 9.671], [3.598, 0.368, 7.634], [8.024, 10.09, 8.378], [2.816, 6.771, 9.613], [8.75, 7.42, 15.15], [4.524, 2.376, 5.944], [1.084, 0.961, 5.712], [5.212, 10.276, 5.628], [9.383, 9.387, 5.824], [8.794, 7.975, 10.638], [4.772, 7.128, 15.177], [3.851, 3.332, 10.278], [1.238, 4.073, 5.81], [2.177, 0.593, 8.422], [4.113, 4.438, 7.601], [8.0, 3.71, 9.59], [6.049, 7.687, 5.613], [4.152, 7.075, 8.714], [2.629, 0.649, 5.232], [8.272, 9.307, 9.792], [5.322, 6.607, 16.652], [6.734, 9.429, 7.614], [9.28, 9.691, 7.429], [1.032, 0.646, 7.3], [9.151, 4.545, 11.949], [3.976, 0.53, 10.723], [10.433, 8.081, 10.488], [10.432, 10.447, 5.131], [4.257, 4.004, 6.044], [4.332, 7.806, 12.753], [2.059, 2.149, 18.77], [1.214, 9.08, 10.529], [1.109, 10.123, 11.72], [0.467, 5.274, 8.442], [6.482, 1.191, 12.336], [8.057, 8.963, 18.668], [2.553, 8.073, 10.62], [6.55, 6.152, 5.927], [6.202, 10.112, 24.829], [8.668, 8.693, 23.487], [3.652, 10.236, 24.942], [2.746, 0.713, 14.24], [10.114, 8.555, 17.086], [0.88, 1.589, 22.896], [10.843, 7.898, 15.226], [11.175, 10.263, 24.985], [10.504, 1.689, 24.632], [5.913, 7.313, 20.148], [0.921, 8.524, 22.915], [4.624, 9.338, 17.52], [10.271, 5.026, 24.5], [10.892, 1.24, 16.923], [9.557, 8.858, 20.891], [2.177, 3.114, 16.243], [4.271, 1.948, 20.301], [0.868, 5.266, 22.764], [3.763, 6.893, 24.87], [8.692, 4.841, 23.316], [3.544, 3.677, 19.51], [1.267, 3.352, 24.779], [9.137, 6.719, 24.96], [7.423, 10.297, 23.259], [8.239, 0.228, 16.456], [10.047, 2.207, 14.648], [6.13, 5.343, 22.777], [0.941, 8.662, 20.593], [6.232, 1.637, 23.024], [4.249, 8.078, 20.833], [4.907, 8.575, 24.381], [2.597, 3.348, 23.253], [7.627, 8.58, 20.609], [3.42, 8.602, 22.966], [2.308, 10.299, 23.336], [6.231, 0.664, 18.702], [4.959, 1.389, 24.633], [6.124, 1.372, 20.501], [10.911, 6.93, 19.393], [10.329, 8.368, 24.537], [1.077, 6.779, 24.841], [6.128, 8.534, 22.659], [3.497, 5.14, 23.026], [7.457, 10.49, 21.276], [6.484, 2.079, 25.641], [6.546, 5.338, 20.72], [8.633, 4.434, 14.936], [9.354, 3.299, 25.341], [7.633, 6.667, 23.443], [8.576, 3.422, 18.967], [8.742, 1.209, 23.912], [2.144, 3.543, 21.17], [5.026, 5.276, 24.535], [9.714, 10.433, 17.887], [9.617, 4.335, 17.515], [7.978, 6.752, 21.461], [2.836, 8.358, 19.309], [4.183, 3.353, 24.704], [2.069, 10.281, 21.303], [4.881, 9.848, 20.629], [7.033, 3.248, 20.413], [6.255, 7.105, 24.817], [3.437, 1.484, 23.112], [2.39, 6.803, 23.272], [6.538, 9.657, 17.319], [10.103, 3.846, 20.296], [6.715, 4.632, 25.321], [9.249, 1.506, 19.184], [2.119, 6.957, 17.89], [2.297, 6.966, 21.256], [0.966, 5.243, 20.609], [7.544, 3.146, 24.402], [0.833, 0.972, 13.456], [3.466, 10.598, 19.005], [8.889, 6.708, 17.62], [2.999, 0.677, 16.881], [3.677, 5.257, 13.536], [0.788, 10.142, 19.169], [7.238, 3.046, 17.415], [2.14, 5.109, 18.961], [5.592, 2.773, 15.479], [0.574, 6.231, 16.617], [7.901, 2.206, 15.318], [1.503, 3.73, 13.855], [10.761, 4.147, 15.666], [0.652, 1.673, 20.519], [1.664, 5.058, 12.369], [3.74, 2.808, 14.163], [8.373, 8.052, 12.211], [2.152, 8.169, 16.102], [6.1, 9.76, 15.321], [3.998, 6.483, 17.556], [10.32, 9.593, 14.291], [7.846, 5.449, 19.09], [4.677, 4.999, 20.368], [10.905, 6.327, 13.799], [8.379, 5.952, 13.499], [6.597, 7.519, 17.118], [7.922, 9.45, 14.058], [6.199, 10.054, 12.295], [5.261, 2.064, 12.832], [4.836, 9.028, 11.026], [4.594, 3.386, 17.886], [6.25, 6.013, 13.294], [3.828, 9.57, 15.478]]}, "run_times": ["melt and quench of 2 cells with the learned potential PET-MAD, 64 runs (177 atoms): 2,506 to 5,642 s each on 4 vCPUs (AMD EPYC, Intel Xeon).", "r²SCAN relaxation in VASP, 128 runs (177 atoms): 2,319 to 20,330 s each on 16 vCPUs (AMD EPYC, Intel Xeon).", "HSE06 single point in VASP, 4 runs (177 atoms): 1,984 to 5,320 s each on 16 vCPUs (AMD EPYC)."]}